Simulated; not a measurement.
{"formula": "Sc5Ir4Sn", "space_group": "P4/mmm", "property": "Mössbauer parameters", "of": {"nucleus": "119Sn"}, "method": {"name": "r²SCAN", "program": "dft", "known_error": "In our tests its isomer shifts missed 27 measured ones by 0.12 mm/s on average, and its splittings were typically a quarter off, and too large for tin(II)."}, "notes": ["The parameters are for atoms at rest. Velocities are for the γ ray of 23.87 keV. The splitting has the sign of eQVzz, for the excited level's tabulated quadrupole moment Q of −132 mb (Stone, IAEA, INDC(NDS)-0833, 2021).", "The isomer shift is against CaSnO₃ or SnO₂, from the density at the nucleus by a straight line that is fitted to the measured shifts of 27 sites. How well it ranks similar crystals hasn't been tested.", "Spin–orbit coupling is left out, which can move the gradients at and beside Ir and Sn. In our tests it moved some heavy elements' by next to nothing, and Bi's in Bi₂Se₃ by over half."], "values": {"sites": {"Sn": {"isomer_shift_mm_per_s": 2.03, "quadrupole_splitting_mm_per_s": 1.37, "Vzz_1e21_V_per_m2": -16.5, "asymmetry": 0, "Vzz_axis": "along c"}}}, "structure": {"cell": {"a": 3.151, "c": 18.039}, "sites": [["Sc", "1a", 0, 0, 0], ["Sc", "2g", 0, 0, 0.1836], ["Sc", "2g", 0, 0, 0.3687], ["Ir", "2h", 0.5, 0.5, 0.0921], ["Ir", "2h", 0.5, 0.5, 0.2785], ["Sn", "1d", 0.5, 0.5, 0.5]], "relaxed_in": "r²SCAN", "starting_structure": "a calculated one from the Alexandria database"}, "ground_state": {"method": "r²SCAN", "program": "dft", "energy_above_hull_meV_per_atom": 17, "magnetic_order": "none"}, "notes_on_the_results": {"notes": ["By Löwdin's projections, Sn's valence shell holds 1.47 s and 3.08 p electrons, of which the p orbital along the axis of Vzz holds 1.23 electrons, and the two across it 0.92 each on average. These counts move charge from anions to cations, so they compare only between sites with like neighbours, and to about 0.03 electron. In our tests such counts followed large changes of a gradient, but not always those of about 10%. In a few test crystals an s electron was worth about +3.6 mm/s of shift, and a p electron −0.4."]}, "run_times": {"this_property": ["r²SCAN single point with electric field gradients (10 atoms, 2,166 k-points): 17 s on 16 vCPUs (AMD EPYC).", "r²SCAN single point with electric field gradients (10 atoms, 1,024 k-points): 38 s on 4 vCPUs (AMD EPYC).", "r²SCAN single point (10 atoms, 484 k-points): 28 s on 4 vCPUs (AMD EPYC).", "Together these used 8.9 vCPU-minutes."]}}